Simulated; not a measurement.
{"formula": "NiSbTe3", "space_group": "C2/m", "property": "plasma frequency and Fermi velocity", "method": {"name": "r²SCAN+rVV10", "program": "The DFT code and BoltzTraP2 26.3.1", "known_error": "In our tests on 28 metals, its plasma frequencies missed the measured ones by 13% in the median and were mostly too high, most of all in the magnets Fe and FeSn, at 1.7 and 2.6 times the measured."}, "notes": ["BoltzTraP2 interpolated the bands from 1675 irreducible k-points. The sums over the Fermi surface are at 300 K, without spin–orbit coupling. The plasma frequency is Drude's, unscreened. All electrons are taken to have one mean free path λ, which isn't calculated. Correlations that make electrons heavier are left out."], "values": {"plasma_frequency_eV": 2.7, "rms_fermi_velocity_1e5_m_per_s": 3.76, "resistivity_times_mean_free_path_1e-16_ohm_m2": 28.1, "lowest_plasma_frequency_eV": 2.11, "highest_plasma_frequency_eV": 3.05, "resistivity_times_mean_free_path_along_best_axis_1e-16_ohm_m2": 23.1, "resistivity_times_mean_free_path_along_worst_axis_1e-16_ohm_m2": 41.8}, "structure": {"cell": {"a": 11.977, "b": 3.931, "c": 11.576, "beta": 101.46}, "sites": [["Ni", "4i", 0.2206, 0, 0.1372], ["Sb", "4i", 0.0148, 0, 0.6334], ["Te", "4i", 0.1559, 0, 0.9104], ["Te", "4i", 0.3093, 0, 0.3599], ["Te", "4i", 0.4108, 0, 0.8308]], "relaxed_in": "r²SCAN+rVV10", "starting_structure": "a calculated one from the Alexandria database"}, "ground_state": {"method": "r²SCAN+rVV10", "program": "dft", "energy_above_hull_meV_per_atom": 100, "magnetic_order": "none"}, "notes_on_the_results": {"notes": ["The plasma frequency is 3.05 eV along b, 2.85 at 15° from the normal to the ab plane and 2.11 at 15° from a, with a root mean square of 2.70. On their own k-mesh, these sums have 0.53 states per eV and atom at the Fermi level.", "The resistivity times λ is 23.1 × 10⁻¹⁶ Ω m² along b, 25.3 at 16° from the normal to the ab plane and 41.8 at 16° from a, with a harmonic mean of 28.1."]}, "run_times": {"this_property": ["r²SCAN+rVV10 single point with band energies, 9 runs (10 atoms, 180 k-points): from 12 s (bands at 85 k-points) to 63 s (bands at 257 k-points) on 16 vCPUs, summing to 4.5 min.", "BoltzTraP2, band interpolation and Boltzmann transport, 4 runs (10 atoms, 7 bands): from 4 s (85 irreducible k-points) to 18 s (1,675 irreducible k-points) on 4 vCPUs (AMD EPYC), summing to 32 s.", "Together these used 75 vCPU-minutes."]}}